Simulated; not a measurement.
{"formula": "K2OsO2(OH)4", "space_group": "I4/mmm", "property": "lattice thermal conductivity", "of": {"temperature_K": 300}, "method": {"name": "harmonic phonons by finite displacements in r²SCAN", "program": "Our DFT code for the forces and phonopy 4.13 for the interpolation, with our own scripts for the force constants and sums", "known_error": "In our tests of r²SCAN, 11 of 136 crystals with a measured structure had an imaginary mode, and in 7 crystals whose lowest mode was at 20i to 73i cm⁻¹, VASP's lay within 9 cm⁻¹ of it."}, "notes": ["The values leave out spin–orbit coupling."], "caution": "Some of these results are doubtful; see the notes after them.", "values": {"conductivity_W_per_m_K": null}, "structure": {"cell": {"a": 6.366, "c": 6.841}, "sites": [["K", "4d", 0, 0.5, 0.25], ["Os", "2a", 0, 0, 0], ["O", "4e", 0, 0, 0.2594], ["O", "8h", 0.2198, 0.2198, 0], ["H", "8h", 0.3261, 0.3261, 0]], "relaxed_in": "r²SCAN", "starting_structure": "a calculated one from the Materials Project"}, "ground_state": {"method": "r²SCAN", "program": "our DFT code", "energy_above_hull_meV_per_atom": 250, "magnetic_order": "none"}, "notes_on_the_results": {"notes": ["No conductivity was calculated, since the Boltzmann equation needs every phonon to be real.", "There are imaginary modes at 4 of the 4 wavevectors that were calculated. The lowest calculated mode is 960i cm⁻¹ at Γ. It has 82% of its kinetic energy on H and 18% on O, and moves the atoms mostly perpendicular to c. H moves furthest. So the crystal would distort at 0 K, unless zero-point motion prevents it. Heat can make such a structure stable, which harmonic phonons can't show.", "The remaining notes are on the crystal's structure and ground state.", "In r²SCAN, a gap as narrow as this crystal's is often half the real one, or less."]}, "run_times": {"this_property": ["Our DFT code, r²SCAN single point (13 atoms, 8×8×8 k-mesh): 22 s on 4 vCPUs (Intel Xeon).", "Our DFT code, r²SCAN single point, 33 runs: from 11 s (13 atoms, 8×8×8 k-mesh) to 71 s (26 atoms, 256 k-points) on 16 vCPUs, summing to 20 min.", "Our DFT code, r²SCAN DFPT permittivity and Born charges with their ground state (13 atoms, 256 k-points, further k-points of its own for the field's response): 27 s on 16 vCPUs (Intel Xeon).", "phonopy, phonon spectrum and thermal properties from given force constants (13 atoms): 2 s on 4 vCPUs (AMD EPYC).", "phonopy, phonon density of states from given force constants (13 atoms): 1 s on 4 vCPUs (AMD EPYC).", "Together these used 5.6 vCPU-hours."]}}